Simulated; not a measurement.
{"fragment": "Cl", "formula": "Cl", "covered_by": "Cl*, 7 in the cell, or 7.5 a nm²", "face": "NiAl(110)", "about": "Part of a network of reactions for the thermal atomic layer deposition of NiAl on itself. The slab was cut from the crystal at rev-vdW-DF2's lattice (a = 2.881 Å), and is 6.2 Å thick, with its lowest 50% of atoms held and Al and Ni outermost. In rev-vdW-DF2 it had the lowest surface energy of 8 endings of 5 low-index faces that aren't polar, each in its smallest cell, at chemical potentials midway between those of the film's equilibria with its two neighbouring solids. In rev-vdW-DF2's tests of this slab with Cl, CO and an adatom, a finer k-mesh than the energies' moved an energy of adsorption by up to 0.02 eV (1.2%), a wider cell (where the site was the same) by 0.01 eV (1.1%), and more held layers by 0.04 eV (2.9%), where the percentages are of those energies' mean size.", "method": "Plane-wave PAW DFT in our DFT code. rev-vdW-DF2 made the structures and vibrations, from starts that learned potentials proposed, and r²SCAN+rVV10, optB88-vdW and RPBE are single points on those structures. optB88-vdW is close kin to rev-vdW-DF2, so their agreement shows little. RPBE has no dispersion, so it binds large fragments too weakly, to the slab and to each other. A star marks what is adsorbed. Energies are electronic, with no zero-point energy unless they say so. PET-MAD ran with D3 dispersion. The slab is Al32Ni32, with its lowest 32 atoms held, in a cell of 0.94 nm² by 22.5 Å, with a dipole correction. Its k-mesh is 2×2 shifted for structures and 3×3 for energies, which are extrapolated from a Gaussian smearing of 0.2 eV. Each energy had a search for lower electronic states. rev-vdW-DF2's also tested for a magnet, and the other methods have spin only where it found one. In a bond or a structure the slab's atoms are marked (s) and the layer's (l), and z is from the slab's highest atom under the layer alone. Atoms count as bonded within 1.22 times the sum of their covalent radii plus 0.1 Å, and hollows of different stacking aren't told apart. Wavenumbers are with the slab held still, so by the reduced mass the stretch of a bond to one of its atoms is too low, by up to about half where that atom is much the lighter. The layer is held still too, so the stretch of a heavy atom's bond to one of its light atoms can be several times too low. The layer's copies are spectators, and whatever the equation names is added to them. Every structure has that same count, which stay whole on the slab but are arranged anew, and its energy is taken against the layer alone, as its own search arranged it, which needn't be the lowest way. What is added can squeeze the spectators into the rest of a small cell, which can cost more than on a wide face at this coverage. Only a metal atom that is added, bare or in a complex, may bond to spectators, and not if one of its ligands is their like. Any other bond to one counts as another species, and so as another step. Whether such a layer would form, or last at a process's temperature, isn't tested here.", "the_layer_alone_in_rev-vdW-DF2": {"copies_by_their_bonds": {"Cl to 2 Al and 1 Ni": 7}}, "known_errors": ["Against 9 binding energies of H, O and small molecules on Ru, Rh and Ir, derived from measurements, the mean absolute error was 0.33 eV (29% of the mean size) in rev-vdW-DF2, 0.49 (43%) in r²SCAN+rVV10, 0.33 (29%) in optB88-vdW and 0.29 (25%) in RPBE. In rev-vdW-DF2, all of them were too strong. RPBE's error is mostly that of NH₃ and two alkanes, which it binds too weakly or not at all. In rev-vdW-DF2, 7 differences between them of over 0.2 eV (0.61 on average) were 25% off, and 100% had the right sign. So rev-vdW-DF2 missed our pass mark (0.2 eV and 25%, with differences under 50% off and 85% right in sign). Trends between faces are barely tested. No measured case had a halogen, a precursor or a large ligand, or was on Mo or a compound.", "That check is of clean faces. Among spectators only two values were checked, water's binding among O on Ru and CO's barrier to burning among O on Rh (with 0.44 of a layer, against the measured 0.5), and the mean absolute error was 0.18 eV (20% of the mean size) in rev-vdW-DF2, 0.33 (37%) in r²SCAN+rVV10, 0.18 (21%) in optB88-vdW and 0.27 (30%) in RPBE. These are too few for a pass.", "A lower arrangement may exist. A fragment that is no step's reactant has seldom had such a start.", "Of 161 random states and tops on covered faces, a search twice as long from another seed found one lower by over 0.1 eV for 29 (18%), by 1.12 eV at most, and only a higher one for 25. It found one for 1 of the 2 that had none.", "In 14 random cases with no spin in the narrower cells, VASP's r²SCAN+rVV10 gave the saddles' heights over their two ends within 0.008 eV of this program's on average (1.0% of their mean size), and 0.04 eV at worst."], "search": "The learned potential PET-MAD relaxed 72 starts, and then 32 changes to the lowest. Another learned potential relaxed the lowest again. DFT relaxed 2 of the proposed structures.", "reaction": "Cl(g) → Cl*", "its_energy_eV": {"covered": {"rev-vdW-DF2": -3.62, "r²SCAN+rVV10": -3.77, "optB88-vdW": -3.6, "RPBE": -2.95, "range": "0.82 eV, 24% of their mean size (0.17 eV without RPBE)", "signs": "agree"}, "clean": {"rev-vdW-DF2": -3.32, "r²SCAN+rVV10": -3.45, "optB88-vdW": -3.29, "RPBE": -2.77}}, "rise_from_the_clean_face_eV": {"rev-vdW-DF2": -0.3, "r²SCAN+rVV10": -0.31, "optB88-vdW": -0.31, "RPBE": -0.17, "range": "0.14 eV, 51% of their mean size (0.01 eV without RPBE)", "signs": "agree"}, "in_rev-vdW-DF2": {"bonded": "Cl to 2 Al and 1 Ni", "bonded_on_the_clean_face": "Cl to 1 Al and 2 Ni", "bonds_to_the_slab_Å": {"Cl1–Ni(s)": [2.37], "Cl1–Al(s)": [2.49, 2.51]}, "bader_charge_e": -0.72, "work_function_eV": {"the_layer_alone": 5.04, "with_it": 5.04}, "wavenumbers_cm-1": "118 121 219", "to_the_nearest_spectators_Å": ["Cl1–Cl(l) 3.49", "Cl1–Cl(l) 3.49", "Cl1–Cl(l) 3.57"], "structure_Å": "Cl1 0.00 0.00 1.77; Al(s) -1.64 -0.62 -0.02; Al(s) 0.02 1.73 -0.02; Ni(s) 0.89 -0.65 -0.33; Cl(l) -3.27 -1.22 1.77; Cl(l) 0.06 3.49 1.77; Cl(l) 3.38 1.14 1.77"}, "run_times": ["a search for a fragment's layers with the learned potential PET-MAD (80 atoms): 1,263 s on 16 vCPUs (AMD EPYC).", "anneals by molecular dynamics, and relaxations with a learned potential, and not DFT, 2 runs (71 to 72 atoms): 109 to 141 s each on one shared H100.", "relaxations with a learned potential, and not DFT, 3 runs (71 to 72 atoms): 1 to 2 s each on one shared H100.", "rev-vdW-DF2 relaxation of a slab in our DFT code, 10 runs (71 to 72 atoms): 36 to 76 s each on 16 vCPUs (AMD EPYC, Intel Xeon).", "rev-vdW-DF2 single point on a slab in our DFT code, with a search for lower electronic states, 4 runs (71 to 72 atoms): 35 to 230 s each on 16 vCPUs (AMD EPYC, Intel Xeon).", "a search for a fragment's poses with the learned potential PET-MAD (65 atoms): 46 s on 16 vCPUs (AMD EPYC).", "a search for a fragment's poses among spectators with the learned potential PET-MAD (72 atoms): 134 s on 16 vCPUs (Intel Xeon).", "r²SCAN+rVV10 single point on a slab in our DFT code, with a search for lower electronic states, 2 runs (71 to 72 atoms): 96 to 97 s each on 16 vCPUs (AMD EPYC).", "optB88-vdW single point on a slab in our DFT code, with a search for lower electronic states, 2 runs (71 to 72 atoms): 33 to 151 s each on 16 vCPUs (AMD EPYC, Intel Xeon).", "RPBE single point on a slab in our DFT code, with a search for lower electronic states, 2 runs (71 to 72 atoms): 26 to 77 s each on 16 vCPUs (AMD EPYC, Intel Xeon).", "rev-vdW-DF2 force constants of an adsorbate by finite differences in our DFT code (72 atoms): 75 s on 16 vCPUs (AMD EPYC)."]}